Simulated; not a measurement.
{"series": "Interstitials at the Lomer edge dislocation (P core) in GaP", "what_changes": "the defect", "about": "These values are gathered from the members' own records, and the series may have further members that aren't given here. A pair of members is compared in the methods that have both. The methods disagree on it if two put it in opposite orders, each by more than any stated margin, and it's otherwise too close to tell if one is within that margin. Signs are counted likewise. A percentage is null where the mean size is within the margin. Agreement between methods doesn't show that they're right.", "quantities": [{"quantity": "the binding energy at the best place found, with the Fermi level at mid-gap unless a note says otherwise, in eV (positive for attraction)", "methods_and_checks": ["Plane-wave PAW DFT, on periodic arrays of dislocations 1 to 4 nm apart. r²SCAN relaxed the structures, and the other methods are single points. This kind of calculation missed its small check against measurements. In Si, r²SCAN binds neutral O 44% and neutral B 90% more strongly than measured, and neutral Au 53% more weakly, though measurements average over sites. A weaker check of sites, mostly against images of nitride alloys, passed with 9 of 10: in eight cases in GaN, AlN and diamond (four from one experiment) r²SCAN puts the solute on the observed side of the core, as its size alone would, and in GaN it picks the dislocation that gathers more Al, but not the one that gathers more Mg. Binding energies in other hosts, and the charge levels, are unchecked."], "members": [{"member": "H", "note": "Its charge is −1 at the core and +1 in the perfect crystal. Its record lists doubts.", "r²SCAN": 1.3, "HSE06": 1.11, "dielectric-dependent r²SCAN hybrid": 1.26}, {"member": "Li", "note": "Its charge is −1 at the core and +1 in the perfect crystal. Its record lists other doubts.", "r²SCAN": 0.24, "HSE06": -0.02, "dielectric-dependent r²SCAN hybrid": 0.16}, {"member": "Be", "note": "Its charge is 0 at the core and +2 in the perfect crystal. Its record lists other doubts."}, {"member": "O", "note": "Its record lists doubts.", "r²SCAN": 1.35, "HSE06": 1.37, "dielectric-dependent r²SCAN hybrid": 1.38}, {"member": "F", "note": "Its charge is −1 at the core and −1 in the perfect crystal. Its record lists doubts.", "r²SCAN": 1.54, "HSE06": 1.53, "dielectric-dependent r²SCAN hybrid": 1.58}, {"member": "Ni", "note": "Its record lists doubts.", "r²SCAN": 0.6, "dielectric-dependent r²SCAN hybrid": 0.6}, {"member": "Cu", "note": "Its charge is −1 at the core and +1 in the perfect crystal. Its record lists other doubts.", "r²SCAN": 0.7}, {"member": "Zn", "note": "Its charge is 0 at the core and +2 in the perfect crystal. Its record lists doubts.", "r²SCAN": 1.67, "HSE06": 1.5, "dielectric-dependent r²SCAN hybrid": 1.58}]}]}